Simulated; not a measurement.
{"formula": "Ca5Pt3", "space_group": "I4/mcm", "property": "surface energy and work function", "of": {"face": "(2 1 1)", "termination": "Ca, with Ca at 0.30 Å and Ca at 0.46 Å beneath it as cut"}, "method": {"name": "r²SCAN on a slab", "program": "dft"}, "notes": ["The cut breaks 23.0 Ca–Ca (2.98 to 3.74 Å), 20.0 Ca–Pt (2.91 to 3.45 Å) and 1.0 Pt–Pt (2.98 Å) bonds per nm², for the two new faces together.", "The slab is bare and stoichiometric. A learned potential (PET-OMat) chose its cut and starting positions, from which r²SCAN relaxed it.", "The values leave out spin–orbit coupling."], "caution": "Some of these results are doubtful; see the notes after them.", "values": {"surface_energy_J_per_m2": null, "work_function_eV": null}, "structure": {"cell": {"a": 11.405, "c": 5.957}, "sites": [["Ca", "4b", 0, 0.5, 0.25], ["Ca", "16k", 0.0833, 0.2107, 0], ["Pt", "4a", 0, 0, 0.25], ["Pt", "8h", 0.1553, 0.6553, 0]], "relaxed_in": "r²SCAN", "starting_structure": "a calculated one from the Materials Project", "slab": {"atoms": 48, "thickness_A": 11.6, "surface_cell": {"a": 8.6, "b": 12.04, "gamma": 104.9}}}, "ground_state": {"method": "r²SCAN", "program": "dft", "energy_above_hull_meV_per_atom": 33, "magnetic_order": "none"}, "notes_on_the_results": {"notes": ["More than 3.5 Å below the face, neighbouring atoms move 0.5 Å against each other as the slab relaxes, so it may no longer be a piece of this crystal. So its figures are unreliable, and none is given as a value.", "The remaining notes are on the crystal's structure and ground state.", "Another structure of this formula, one built by analogy with a form of Ca₅Zn₃, in space group I4/mcm too but with its atoms arranged differently, lies 26 meV per atom below the crystal."], "on_the_method": {"known_error": "None applies, since it gives no value."}}, "run_times": {"this_property": ["The learned potential PET-OMat, first guess at the structure, which DFT may not use (16 atoms): 10 s on 4 vCPUs (Intel Xeon).", "The learned potential PET-OMat, screening and relaxations of candidate slabs, 3 runs (at most 112 atoms): from 78 s (1 face) to 6.8 min (12 faces) on 16 vCPUs (AMD EPYC), summing to 9.8 min.", "r²SCAN relaxation in a fixed cell, 6 runs (cell with vacuum): from 40 s (32 atoms, 28 k-points, 4 steps) to 4.0 min (64 atoms, 20 k-points, 6 steps) on 16 vCPUs (AMD EPYC), summing to 11 min.", "r²SCAN single point, 11 runs: from 53 s (32 atoms, 50 k-points, cell with vacuum) to 2.8 min (64 atoms, 35 k-points, cell with vacuum) on 16 vCPUs (AMD EPYC), summing to 16 min.", "Together these used 9.9 vCPU-hours.", "These runs were for 6 cuts of its faces together."]}}